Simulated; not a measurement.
{"formula": "Mg3In12Sn", "space_group": "P4/mmm", "property": "optical response and colour of a metal", "method": {"name": "r²SCAN", "program": "dft", "known_error": "In our tests on 21 metals, its reflectance near 633 nm missed the measured one by 4 percentage points in the median, but by 19 to 28 in copper, TiN and AuAl₂, and in an earlier test by 38 in VN."}, "notes": ["The spectrum is that of independent particles, without local fields or spin–orbit coupling. The free electrons' damping isn't calculated, but taken as 0.1 eV. The transitions between bands are smeared by 0.1 eV, and their lifetimes, which would smooth peaks and dips, are left out.", "A reflectance is a flat surface's at normal incidence, and the colour is that of its mirror reflection in daylight. They and ε are means over polarisations. The film is free-standing and has that mean ε, and the sunlight is AM1.5G. The sphere is far smaller than the wavelength, and a value for a range is a mean over photon energy.", "The lowest plasmon is taken as the first energy at which ε₁ rises through zero with an ε₂ under 2, or under 5 if that zero is sharp. The strongest peak of energy loss can lie far higher. Over 8 eV ε₁ often grazes zero, so the plasmon can be many eV wide, and another zero could have counted. Its energy hasn't been tested against measurement."], "values": {"unscreened_plasma_energy_of_free_electrons_eV": 7.16, "least_unscreened_plasma_energy_over_polarisations_eV": 6.7, "polarisation_of_plasmon_and_onset": "none, as they are those of the mean ε", "lowest_plasmon_eV": 11.38, "interband_onset_eV": null, "reflectance_percent": {"450 nm": 90, "550 nm": 91, "633 nm": 91, "650 nm": 91}, "permittivity_at_633_nm": {"ε1": -43, "ε2": 15}, "interband_ε2": {"0.5 eV": 223, "0.75 eV": 134, "1 eV": 99, "1.25 eV": 56, "1.5 eV": 32, "2 eV": 13, "3 eV": 4.4, "5 eV": 0.94}, "plasmonic_quality_−ε1/ε2_at_633_nm": 2.9, "colour_CIELAB": {"L*": 96, "a*": 0, "b*": 0, "C*": 0}, "sunlight_absorbed_by_an_opaque_piece_percent": 10, "daylight_through_a_10_nm_film_percent": 14, "width_of_hyperbolic_range_eV": 0.0, "absorption_of_a_small_sphere_in_water_um2_per_um3": {"400 to 700 nm": 3.5, "700 to 1350 nm": 0.82}, "mean_interband_ε2_from_800_to_2500_nm": 99}, "structure": {"cell": {"a": 4.581, "c": 18.993}, "sites": [["Mg", "1a", 0, 0, 0], ["Mg", "2g", 0, 0, 0.2436], ["In", "1c", 0.5, 0.5, 0], ["In", "1d", 0.5, 0.5, 0.5], ["In", "2h", 0.5, 0.5, 0.2442], ["In", "4i", 0, 0.5, 0.1221], ["In", "4i", 0, 0.5, 0.3674], ["Sn", "1b", 0, 0, 0.5]], "relaxed_in": "r²SCAN", "starting_structure": "a calculated one from the Alexandria database"}, "ground_state": {"method": "r²SCAN", "program": "dft", "energy_above_hull_meV_per_atom": 48, "magnetic_order": "none"}, "notes_on_the_results": {"notes": ["The free electrons' plasma energy is 7.16 eV (7.4 across c and 6.7 along c). With the transitions between bands, the lowest plasmon lies at 11.38 eV, where the mean ε₁ rises through zero and ε₂, with the free electrons' part, is 0.08.", "The mean ε₂ of the transitions between bands is already over 1 at 0.3 eV, the lowest energy that is looked at, so no onset is given. A clear window, in which it stays under 1 just above the plasmon, is looked for only where the plasmon lies under 5 eV.", "At 633 nm, depending on the polarisation, it reflects 90% across c and 93% along c, a contrast of 2 points by the unrounded values.", "The absorption of a small sphere of it in water has no strong, clear peak between 0.5 and 5 eV, but rises to 72 μm² per μm³ by 5 eV. The sphere's plasmon needs ε₁ near −3.5 and a small ε₂."]}, "run_times": {"this_property": ["r²SCAN single point with independent-particle optics (16 atoms, 196 k-points, 98-point k-mesh for the optics, 214 bands, k·p interpolation between the k-points): 5.8 min on 4 vCPUs (Intel Xeon)."]}}